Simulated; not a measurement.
{"formula": "K2AcPaTe4", "space_group": "P2/m", "property": "magnetic ground state among collinear orders", "method": {"name": "r²SCAN+rVV10", "program": "dft", "known_error": "On compounds of Ce, Yb and the actinides in our tests, it told rightly whether a magnet has a net moment or is an antiferromagnet in 29 of 41, and gave moments to 30 of 43 that have no magnetic order."}, "notes": ["The moments are spins alone, and a site's is that within a sphere whose radius is about 0.4 of its atom's shortest bond.", "The values with spin–orbit coupling rest on a further run, with no atom moved and the spins started along c. All the others leave it out.", "The polarisation is averaged over about 0.1 eV.", "Few compounds of Pa have been made, so a missing competing phase is likelier than usual.", "A partly filled 5f shell has several states in r²SCAN, and a calculation can end in one that is up to 0.1 eV per atom above the lowest, with another gap and another ranking of the magnetic orders. In our tests, r²SCAN's volumes for metals with moments on uranium, plutonium or americium ran from 6% too small to 15% too large.", "r²SCAN+rVV10 can give a metal moments that are too large, or that the real one lacks, and can choose the wrong order."], "caution": "Some of these results are doubtful; see the notes after them.", "values": {"magnetic_order": "ferromagnetic", "kind_of_order_is_decided_in_this_method": true, "net_moment_μB_per_formula_unit": 2.0, "magnetisation_T": 0.076, "site_moments_μB": {"Ac": 0.03, "Pa": 1.58}, "spin_polarisation_at_fermi_level_percent": 86, "with_spin_orbit": {"sizes_of_spin_moments_μB": {"Pa": 1.44}, "net_spin_moment_μB_per_formula_unit": 1.88}, "without_it_on_the_same_k_points": {"sizes_of_spin_moments_μB": {"Pa": 1.58}, "net_spin_moment_μB_per_formula_unit": 1.98}, "list_of_orders": [{"order": "spins opposed in none of the Pa–Pa pairs at 4.62 Å, all at 8.15 Å and all at 8.58 Å", "energy_meV_per_magnetic_atom": -22}, {"order": "spins opposed in none of the Pa–Pa pairs at 4.62 Å, none at 8.15 Å and all at 8.58 Å", "energy_meV_per_magnetic_atom": -1.1}, {"order": "parallel spins", "energy_meV_per_magnetic_atom": 0}, {"order": "spins opposed in none of the Pa–Pa pairs at 4.62 Å, all at 8.15 Å and none at 8.58 Å", "energy_meV_per_magnetic_atom": 7.7}, {"order": "spins opposed in all of the Pa–Pa pairs at 4.62 Å, none at 8.15 Å and all at 8.58 Å", "energy_meV_per_magnetic_atom": 79}]}, "structure": {"cell": {"a": 8.153, "b": 4.618, "c": 8.581, "beta": 107.86}, "sites": [["K", "1a", 0, 0, 0], ["K", "1e", 0.5, 0.5, 0], ["Ac", "1f", 0, 0.5, 0.5], ["Pa", "1g", 0.5, 0, 0.5], ["Te", "2m", 0.2551, 0, 0.727], ["Te", "2n", 0.2701, 0.5, 0.2794]], "relaxed_in": "r²SCAN+rVV10", "starting_structure": "a calculated one from the Alexandria database"}, "ground_state": {"method": "r²SCAN+rVV10", "program": "dft", "energy_above_hull_meV_per_atom": 37}, "notes_on_the_results": {"notes": ["By their coarse meshes of k-points, the list's energies can be several meV off.", "The moments on protactinium are the spins alone, without the orbital moment, which opposes the spin and is usually as large or larger. The real moments on protactinium, and their order, may be quite different, and in many such metals they vanish.", "This is the lowest state found from nine collinear starts. The list's distances and energies, per Pa, are from rougher runs with fewer k-points, on the structure relaxed from parallel spins. With the two compared states relaxed and with the full k-points, the best other state lies 7.0 meV per Pa higher. The list leaves out further states, from +80 up.", "The list's differences are far larger than the final runs', so its states probably have other fillings of the orbitals, and those differences aren't couplings of the spins.", "The minority spin has a gap of 2.02 eV, with the Fermi level within 0.05 eV of its upper edge. DFT can miss strong correlation in the 5f bands of protactinium, so the real states at the Fermi level may be quite different.", "Spin–orbit coupling takes the ground state's density of states at the Fermi level from 0.23 to 0.32 per eV per atom."]}}